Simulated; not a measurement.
{"formula": "KCoOsP2", "space_group": "I-4m2", "property": "orbital make-up of the electronic states", "method": {"name": "r²SCAN, with Löwdin's projections of the states", "program": "our DFT code", "known_error": "In our tests on 61 crystals, our DFT code and VASP agreed within 0.05 eV on a centre and 1 point on a share nine times in ten, but another choice of orbitals often changes a share by 10 to 60% of itself, and typically moves a centre by 0.1 eV, or by 0.3 for an early metal's d and 0.7 for a metal's p."}, "notes": ["Our DFT code projects the states on free atoms' orbitals, made orthogonal by Löwdin's method, and our own script averages over energy, so counts and shares are approximate.", "A shell's centre is the mean energy of the middle 80% of its filled states, over all its element's atoms, and its marks are the means around their 10% and 90% points. Its count includes its share of the bonds, so a formally empty shell has one too.", "Energies are from the Fermi level, and states are counted down to −12 eV, or −17 for K 3p and P 3p. A shell may have gaps between its marks, so its centre is a mean and needn't be a level. Weight in a distant band can pull a mark far out, and the centre too.", "Densities of states are of both spins, and are converged to about 5%, except beside narrow peaks and in dips. Those at the Fermi level are averaged over about 0.1 eV, so beside a steep edge they take in its tail.", "The empty d shell of K isn't projected on, though those of Ca, Sr and Ba are. So the other atoms' figures take in part of that weight, and can read up to about a fifth higher than they would beside one of those three.", "The rest of the states lies in shells that aren't named, such as most elements' outer s, or in no orbital, as between the atoms. Most metals' empty p shells aren't projected on, so their neighbours' counts and shares take in part of that weight.", "These states are calculated without spin–orbit coupling, which would split Os 5d."], "structure": {"cell": {"a": 3.808, "c": 13.231}, "sites": [["K", "2a", 0, 0, 0], ["Co", "2c", 0, 0.5, 0.25], ["Os", "2d", 0, 0.5, 0.75], ["P", "4e", 0, 0, 0.343]], "relaxed_in": "r²SCAN", "starting_structure": "a calculated one from the Alexandria database"}, "values": {"filled_shells": {"K 3p": {"electrons_per_atom": 6.0, "centre_eV": -14.73, "lower_mark_eV": -14.9, "upper_mark_eV": -14.6}, "Co 3d": {"electrons_per_atom": 8.0, "centre_eV": -1.68, "lower_mark_eV": -4.2, "upper_mark_eV": -0.6}, "Os 5d": {"electrons_per_atom": 7.2, "centre_eV": -3.4, "lower_mark_eV": -6.7, "upper_mark_eV": -0.8}, "P 3p": {"electrons_per_atom": 3.7, "centre_eV": -4.17, "lower_mark_eV": -6.0, "upper_mark_eV": -1.5}}, "states_at_the_fermi_level_per_eV_per_atom": 0.33, "mean_states_per_eV_per_atom_in_ranges_from_the_fermi_level": {"−1.5 to 0 eV": 1.02, "−0.3 to 0 eV": 0.37, "0 to 0.3 eV": 0.27, "0 to 1.5 eV": 0.3}, "shares_at_the_fermi_level_percent": {"Co 3d": 41, "P 3p": 26, "Os 5d": 24, "the rest": 9}, "states_at_the_fermi_level_per_eV_per_atom_of_its_element": {"Co 3d": 0.68, "Os 5d": 0.39, "P 3p": 0.21}}, "ground_state": {"method": "r²SCAN", "program": "our DFT code", "energy_above_hull_meV_per_atom": 0, "magnetic_order": "none"}, "notes_on_the_results": {"notes": ["Within 1.5 eV of the Fermi level the density of states, per eV and atom and averaged over about 0.1 eV, is highest (1.58) at −1.15 eV. It stays above half of that from −1.58 to −0.53 eV, which reaches beyond those 1.5 eV. Within 1.5 eV of the Fermi level it is lowest (0.15) at +0.40 eV."]}, "run_times": {"this_property": ["Our DFT code, r²SCAN single point with density of states (5 atoms, 10×10×10 k-mesh, 18×18×18 k-mesh for the density of states): 9 s on 16 vCPUs (AMD EPYC)."]}}